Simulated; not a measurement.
{"formula": "Tl2VF4", "space_group": "I4/mmm", "property": "refractive index and optical absorption", "method": {"name": "r²SCAN+U by independent particles, moved to HSE06's gap, without excitons, local fields, phonons or spin–orbit coupling", "program": "dft", "known_error": "We have no test on magnets, and in our tests on 54 other crystals with direct gaps over 1.2 eV, it missed the refractive index measured below the gap by 3% on average."}, "notes": ["In a magnet one shift for all transitions is crude, and those within an ion's own shell, which colour many such crystals, are missing. If p, d or f levels of Tl form a band edge, spin–orbit coupling mixes them, which can brighten a weak or forbidden transition, though not one that parity forbids, and can shrink the spread between polarisations.", "HSE06 can hold up moments and open a false gap in a compound that is really a metal, as many with one d electron or a mixed valence are.", "The onsets share the error of HSE06's gap. In our tests on 44 magnetic insulators of 3d metals, HSE06 missed the measured gap, mostly an edge of absorption, by 0.7 eV on average, and was usually too wide.", "The remaining notes are on the crystal's structure and ground state.", "In our tests on five chlorides and bromides, the gap in r²SCAN with a U was up to 1.5 eV too narrow. We have tested no fluoride, whose gap may be several eV too narrow.", "With spin–orbit coupling a gap in r²SCAN+U is usually too narrow, so it needn't be nearer the real one than the gap without.", "r²SCAN+U can choose the wrong magnetic order, or give one to a crystal that really has none."], "caution": "Some of these results are doubtful; see the notes after them.", "values": {"refractive_index_at_long_wavelengths": 1.89, "electronic_permittivity": 3.57, "refractive_index_at_589_nm": 1.96, "refractive_index_at_589_nm_by_polarisation": {"across c": 1.95, "along c": 1.98}, "birefringence_at_long_wavelengths": 0.022, "birefringence_at_589_nm": 0.029, "abbe_number": null, "onset_of_direct_absorption_at_1_per_μm_eV": 2.11, "onset_above_band_gap_eV": 0.49, "onset_of_direct_absorption_at_10_per_μm_eV": 5.06, "direct_absorption_at_589_nm_per_μm": 1.0, "efficiency_of_an_ideal_solar_cell_0.5_μm_thick_by_direct_absorption_percent": 19.0}, "structure": {"cell": {"a": 4.147, "c": 13.941}, "sites": [["Tl", "4e", 0, 0, 0.3498], ["V", "2a", 0, 0, 0], ["F", "4c", 0, 0.5, 0], ["F", "4e", 0, 0, 0.1492]], "relaxed_in": "r²SCAN+U (U = 1 eV on V)", "starting_structure": "a calculated one from the Alexandria database"}, "ground_state": {"method": "r²SCAN+U", "program": "dft", "energy_above_hull_meV_per_atom": 31, "magnetic_order": "antiferromagnetic"}, "notes_on_the_results": {"notes": ["Every transition is moved up by 0.80 eV, which makes the least direct gap 1.65 eV, as in HSE06. The band gap in HSE06 is 1.61 eV, and without phonons nothing is absorbed between the two.", "The transition across r²SCAN+U's least direct gap is weak: its Kane energy 2|p|²/m is 0.02 eV, as a mean over polarisations (0.00 across c and 0.06 along c). That is summed over the 3 transitions within about 0.03 eV of the lowest. No transition at that point up to 3.0 eV higher has a mean Kane energy of 1 eV.", "Direct absorption that is under 1 per μm, but can still matter in a thick piece, begins at the least direct gap of 1.65 eV.", "Some polarisation reaches 1 per μm at 1.69 eV, and at 2.26 eV all of them do, a spread of 0.56 eV. By axis, it is first reached at 2.26 eV across c and 1.69 eV along c.", "Up to 9 eV, the mean ε₂, smoothed by 0.1 eV, has peaks of 0.55 at 2.7 eV and 4.7 at 6.3 eV.", "Light of 589 nm lies above the direct gap, so the index there is the real part of a complex one, which we haven't tested and which can change fast with the wavelength. The mean index rises by 0.0077 from 656 to 486 nm, for an Abbe number of 124.5, which doesn't count, since the crystal absorbs at or near those wavelengths.", "Sunlight (AM1.5G) offers 25.1 mA/cm² above the band gap of 1.61 eV, of which a film 500 nm thick on a mirror, with no reflection at its front, absorbs 15.8. With only the radiative loss of a perfect absorber with that gap, a film's efficiency would be 19.0%.", "Spin–orbit coupling, which is left out, narrows the band gap by an estimated 0.18 eV, and may move the onsets by as much. The absorption at 589 nm could then be much stronger."]}, "run_times": {"this_property": ["HSE06 single point with band energies (14 atoms, 36 k-points, bands at 5 k-points, spin-polarised): 27 s on 16 vCPUs (AMD EPYC).", "r²SCAN+U single point with independent-particle optics (14 atoms, 200 k-points, 100-point k-mesh for the optics, 126 bands, k·p interpolation between the k-points, spin-polarised): 34 s on 16 vCPUs (AMD EPYC).", "r²SCAN+U single point with independent-particle optics (14 atoms, 200 k-points, 1 k-point for the optics, 30 empty bands, spin-polarised): 32 s on 16 vCPUs (AMD EPYC).", "Together these used 25 vCPU-minutes."]}}